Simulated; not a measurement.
{"formula": "ScGa7N8", "space_group": "Cm", "property": "point defect", "of": {"defect": "N vacancy", "site": ["N", "2a", 0.7623, 0, 0.6538]}, "method": {"name": "DD-RSH-CAM supercell at one k-point, with the atoms relaxed from where r²SCAN left them after a search in PBEsol, and corrected for its size, with r²SCAN's changes of energy in a larger supercell of 128 atoms", "program": "VASP 6.6.1, with our DFT code for the band gap and the permittivities, and pydefect 0.10.1 for the correction", "known_error": "Seven anion vacancies' levels were 0.2 eV from measured ones on average; those tests had no larger supercell and no relaxation in the hybrid."}, "notes": ["An element's sites are numbered in the order in which the structure lists them.", "The remaining notes are on the crystal's structure and ground state.", "The gap in r²SCAN is typically 20 to 30% too narrow, by our tests."], "caution": "Some of these results are doubtful; see the notes after them.", "values": {"host_band_gap_eV": 3.76, "stable_charges": [3, 2, 1, 0], "further_charges_may_be_stable": true, "transition_levels": [{"charges": "+3/+2", "above_valence_band_eV": 0.76, "below_conduction_band_eV": 3.0}, {"charges": "+2/+1", "above_valence_band_eV": 1.09, "below_conduction_band_eV": 2.68}, {"charges": "+1/0", "above_valence_band_eV": 3.37, "below_conduction_band_eV": 0.4}], "capture_of_a_carrier": {"charge_before": 2, "captures": "electron", "zero_phonon_line_eV": 2.68, "relaxation_energy_eV": 0.81, "mean_phonon_energy_meV": 43, "huang_rhys_factor": 18.8, "classical_barrier_to_nonradiative_capture_eV": 1.06, "emission_peak_if_radiative_eV": 1.86, "emission_width_at_300_K_eV": 0.53}}, "structure": {"cell": {"a": 10.434, "b": 6.445, "c": 7.64, "beta": 133}, "sites": [["Sc", "2a", 0, 0, 0], ["Ga", "2a", 0.0884, 0, 0.6671], ["Ga", "2a", 0.504, 0, 0.0043], ["Ga", "2a", 0.5812, 0, 0.6645], ["Ga", "4b", 0.2518, 0.2526, 0.5012], ["Ga", "4b", 0.338, 0.248, 0.1709], ["N", "2a", 0.1984, 0, 0.9997], ["N", "2a", 0.2771, 0, 0.6679], ["N", "2a", 0.6937, 0, 0.0023], ["N", "2a", 0.7623, 0, 0.6538], ["N", "4b", 0.027, 0.2599, 0.1763], ["N", "4b", 0.4406, 0.2518, 0.5021]], "relaxed_in": "r²SCAN", "starting_structure": "an ordered model of a disordered alloy, made by putting other elements into a structure from the Materials Project or the Crystallography Open Database and relaxing it with the learned potential PET-OMat"}, "ground_state": {"method": "r²SCAN", "program": "our DFT code", "energy_above_hull_meV_per_atom": 71, "magnetic_order": "none"}, "notes_on_the_results": {"notes": ["Charges from +3 to −3 were calculated, in a supercell of 64 atoms whose images lie 10.0 Å apart. There, at one mean-value k-point, away from Γ, VASP relaxed 51 defect structures with PBEsol, and then, with r²SCAN, the best at each charge that the defect held. A relaxation stops, often at its first step in the second functional, once it is predicted to gain under 4 meV more in the first or 8 meV in the second, and that gain is counted. One that runs out of steps may have up to 50 meV left. The size correction (after Kumagai and Oba) uses a static permittivity of 10.1 to 11.2 by axis. Each of three sites of N had its own search through the charges. The numbers here are for the site N4, on which the defect costs least in r²SCAN, to within 0.1 eV, in mid-gap. Of the six sites that N has, only three were calculated.", "VASP then relaxed the perfect cell and seven of the defect's structures in DD-RSH-CAM, on the same lattice. The perfect cell's atoms moved by up to 0.01 Å, which gained 0.01 eV, and the defect's structures were given the same moves beforehand. The valence-band top is the perfect cell's highest level, moved by r²SCAN's step from its k-point to the true top, and the gap of 3.8 eV is DD-RSH-CAM's by our DFT code. DD-RSH-CAM's share of exact exchange falls from 100% at short range to 18% at long range, which is the inverse of the crystal's electronic permittivity, and is half way between at 0.3 Å.", "With r²SCAN, VASP also relaxed the states that are stable or nearly so in a larger supercell, of 128 atoms whose images lie 12.3 Å apart, and corrected them likewise. That changed their energies by +0.20 eV at +3, +0.22 eV at +2, +0.22 eV at +1, +0.23 eV at 0, +0.23 eV at −1 and +0.11 eV at −2. DD-RSH-CAM wasn't run in that cell, and its energies at those charges are given the same changes.", "As the Fermi level rises through the gap, the defect's charge seems to go from +3 to +2, then +1, then 0. (+3/+2) lies 0.76 eV above the valence-band top and 3.00 eV below the conduction-band bottom. (+2/+1) lies 1.09 eV above the valence-band top and 2.68 eV below the conduction-band bottom. (+1/0) lies 3.37 eV above the valence-band top and 0.40 eV below the conduction-band bottom. No negative state was found to be stable in the gap (though the crossing (0/−1) lies only 0.06 eV inside the conduction band).", "Counting from the valence-band top, the study from r²SCAN's energies, in HSE06's gap of 3.4 eV, has (+3/+2) at 0.42 eV; (+2/+1) at 0.71 eV; (+1/0) at 2.82 eV; (0/−1) at 3.33 eV. That puts (+3/+2) 2.96 eV, (+2/+1) 2.68 eV, (+1/0) 0.57 eV and (0/−1) 0.06 eV below HSE06's conduction-band bottom.", "At a charge of +3, its 3 nearest Ga (at first 1.94 Å away) move about 0.45 Å outwards, and its nearest Sc (at first 2.04 Å away) moves about 0.05 Å inwards. At a charge of +2, with one unpaired electron and 40% of the atoms' spin on one Sc and two Ga, its 3 nearest Ga (at first 1.94 Å away) move about 0.25 Å outwards, and its nearest Sc (at first 2.04 Å away) moves about 0.1 Å inwards. At a charge of +1, its 3 nearest Ga (at first 1.94 Å away) move about 0.05 Å outwards, and its nearest Sc (at first 2.04 Å away) moves about 0.1 Å inwards. At a charge of 0, with one unpaired electron and 58% of the atoms' spin on one Ga, one Sc and one N, its 3 nearest Ga (at first 1.94 Å away) move about 0.05 Å inwards, and its nearest Sc (at first 2.04 Å away) moves about 0.15 Å inwards.", "The defect's own relaxation in DD-RSH-CAM gained 0.03 eV at +3, 0.03 eV at +2, 0.02 eV at +1, 0.02 eV at 0, 0.02 eV at −1, 0.02 eV at −2 and 0.02 eV at −3.", "At a charge of +2 the defect can capture an electron from the conduction-band bottom, which frees 2.68 eV. The atoms then move, by 3.3 amu^½ Å in mass-weighted distance, and give 0.81 eV to phonons, so the emission peaks at 1.86 eV. Of that relaxation, 0.16 eV is the correction for the cell's size, mostly for the ions' polarisation beyond it. The motion and its forces are only those within the cell. By the forces that set off that motion, the phonons' mean energy is 43 meV, and so the Huang–Rhys factor is 19. That makes the band 0.44 eV wide at half its height in the cold, and 0.53 eV at 300 K. The two states' parabolas cross 1.1 eV up, which is the classical barrier to capture without light. Any error in DD-RSH-CAM's gap passes into these energies. Stiff modes rule the phonons' mean energy, so the Huang–Rhys factor is a lower bound. This hybrid's light wasn't checked against measurement.", "The levels on the other sites are only for information, and are from r²SCAN's energies in the first supercell, counted from HSE06's valence-band top. On N3 it costs 0.27 eV more in mid-gap, and has (+3/+2) at 0.97 eV; (+2/+1) at 0.98 eV; (+1/0) at 3.10 eV; (0/−1) at 3.25 eV. On N5 it costs 0.12 eV more in mid-gap, and has (+3/+2) at 0.43 eV; (+2/+1) at 0.69 eV; (+1/0) at 2.69 eV; (0/−1) at 3.20 eV. Another site is within 0.1 eV of the cheapest somewhere in the gap, and its donor and deepest levels may differ from the reported site's by over 0.25 eV, so the real crystal may have both sites' levels.", "The study in r²SCAN has these doubts, which the hybrid hasn't tested. A separate search, for the crystal's doping limits, found this defect lower in the first supercell, with a formation energy at the valence-band top of −2.29 eV at a charge of +3, though perhaps on another site. So a stable charge or a level may be missing or wrong here."]}, "run_times": {"this_property": ["Our DFT code, r²SCAN DFPT permittivity and Born charges with their ground state (16 atoms, 96 k-points, further k-points of its own for the field's response): 75 s on 4 vCPUs (AMD EPYC 9R45).", "Our DFT code, RPA@r²SCAN dielectric matrix at one q-point with its ground state (16 atoms, 3 k-points, 784 empty bands, 150 eV screening cutoff): 13 s on 16 vCPUs (AMD EPYC).", "Our DFT code, DD-RSH-CAM single point (16 atoms, 45 k-points): 45 s on 16 vCPUs (AMD EPYC).", "Our DFT code, DD-RSH-CAM's screened stand-in single point with band energies (16 atoms, 45 k-points, bands at 5 k-points): 69 s on 16 vCPUs (AMD EPYC).", "Our DFT code, r²SCAN single point (16 atoms, 45 k-points): 11 s on 4 vCPUs (Intel Xeon 6975P-C).", "Our DFT code, HSE06 single point with band energies (16 atoms, 45 k-points, bands at 5 k-points): 92 s on 16 vCPUs (AMD EPYC).", "Our DFT code, r²SCAN single point with band energies (16 atoms, 100 k-points, bands at 4 k-points): 21 s on 4 vCPUs (AMD EPYC).", "Our DFT code, r²SCAN DFPT Γ-point phonons, permittivity and Born charges with their ground state (16 atoms, 96 k-points, further k-points of its own for the field's response): 2.6 min on 4 vCPUs (AMD EPYC 9R45).", "pydefect, finite-size charge corrections, 74 runs: 2 to 4 s each on 4 vCPUs, summing to 3.0 min.", "Its runs, timed or not, include those on the perfect crystal, and the semilocal search for the defect's structures."]}}